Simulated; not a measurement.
{"property": "capture of carriers at a defect's level", "host": "4H-SiC", "formula": "SiC", "space_group": "P6_3mc", "defect": "Al on a site of Si next to Si on a site of C", "symbol": "Al_Si–Si_C", "level": "(+1/0)", "lies_on": "the quasi-cubic site of C and the quasi-cubic site of Si", "series": ["Capture at the levels of Al_Si–Si_C in 4H-SiC", "Capture at the (+1/0) level of Al_Si in 4H-SiC, alone and with a neighbouring defect", "Capture at the (+1/0) level of Si_C in 4H-SiC, alone and with a neighbouring defect"], "method": "Every value is calculated by DFT, and not measured, in our plane-wave PAW DFT code. Each is under its method's name: the screened hybrid HSE06; DD-r²SCAN, which is r²SCAN with a share of 1/ε∞ = 0.151 of unscreened exact exchange; the middle-range hybrid HISS; or plain r²SCAN, whose gap is too narrow. The cell has 160 sites, on r²SCAN's lattice, with a shifted 2×2×2 k-mesh and smooth cutoffs centred on 390 eV (HSE06, DD-r²SCAN, HISS and r²SCAN). Each charge's start came from a search of many sites, shapes and spins in r²SCAN and HSE06, on an earlier build. HSE06 relaxed those starts. To find two states that a downhill path joins, one charge's structure is then given the other charge and relaxed. Each method relaxed both states at those spins, and followed each along the line through the minima, with closed shells kept unpolarised. Lower electronic states were searched for at both minima's structures, and not at the other points. The points take a looser SCF tolerance than the default, which moved a test's energy by under 0.2 meV. Where the carrier leaves its orbital on the defect, the difference of the two curves is extended as a straight line. Levels have Kumagai and Oba's correction (Phys. Rev. B 89, 195205), and count from that method's own band edges. The ions beyond the cell are added, as a second vibration that a point charge displaces, to the relaxation energies, Huang–Rhys factors, light, barriers and cross-sections. Cross-sections follow Alkauskas, Yan and Van de Walle (Phys. Rev. B 90, 075202), on each method's anharmonic curves. All take HSE06's electron–phonon coupling with the bands within 26 meV of the edge, uncorrected for the cell's charge, and a point charge's Sommerfeld factor at HSE06's harmonic mean mass. That analysis is by our own code. There is no spin–orbit coupling, dispersion term, vibrational entropy or narrowing of the gap by vibrations.", "lab_check": {"result": "This kind missed most of the marks that were set before it was compared with measurements. Only its levels passed. The figures are HSE06's, mostly for Si, Ge and GaN, and no gate oxide or silicon nitride was checked.", "levels": "Passed in HSE06 and DD-r²SCAN, and missed in the other two. 55 of 57 were found, and missed by 0.13 eV on average (10% of the gap), and by up to 0.67. DD-r²SCAN's missed by 0.13, HISS's by 0.18 and r²SCAN's by 0.28. Differences within a host missed by 0.14 eV, which is 90% of their mean size, though those over 0.2 eV had the right sign in 93% of pairs. The only three in oxides (Ga₂O₃ and ZnO) were all about 0.4 eV too shallow (34 to 71% of their depth). HSE06's gaps of GaN and AlN are 8% too narrow, and the other hybrids' 5 to 16% too wide. Oxides' gaps may be further off.", "relaxation_energies": "Missed. 20 were too large by 0.17 eV on average (53% of the measured mean), as an offset and not a factor, and the other hybrids' were larger still. In GaN about 0.07 eV of that comes from how the measured ones are defined. Changes within a host were good to 28%, and those over 0.1 eV had the right sign in 96% of pairs. Ten phonon energies were 37% too low, largely as they leave out the ions beyond the cell.", "light": "Missed. All 16 energies were too low, by 0.45 eV on average (17%; DD-r²SCAN's missed by 12% and HISS's by 11%) and by up to 1.3 in ZnO, though changes over 0.2 eV within a host all had the right sign. Ten widths in GaN were within 11% on average, but their order was unreliable.", "cross_sections": "Missed badly. 30 of 44 got a value. The 16 that release under three times their relaxation energy were off by a median factor of 10, and by up to 10⁵. The other 14 were off by a median factor of about 6,000, and by up to 10¹⁰ or more, nearly all too low, as were all 7 at attractive centres.", "barriers": "Missed. The cross-sections' own had a value for only 11, which missed by 0.02 eV on average, or as much as their size. Of the 16 classical barriers on the curves, 8 were under 0.1 eV, and the rest were 0.12 to 2.3 eV. So a high barrier or a small cross-section here doesn't show that the real capture is slow."}, "known_error": "A random sample, of 69 levels of 25 defects, was repeated in HSE06 in a cell about twice as large, at one k-point. In gaps over 2 eV the levels moved by 0.3% of the gap on average, the relaxation energies by 1.5% of their mean and the barriers by 5% of theirs. In narrower gaps those were 1.3%, 7% and 27%, the last mostly in a few cases. Cross-sections typically moved under twofold, but at worst by over 10⁵ (in Ge). By the later, fuller set of those repeats, about one in nine distances between the minima, and one in seven Huang–Rhys factors, moved by 10% or more. Searching 26 crossings in all coordinates changed their barriers by about 20% of their mean, and lowered 5 by over 0.1 eV. In a small cell, VASP's HSE06 repeated 172 sums of the two relaxation energies to 0.3% of their mean in the wider gaps, and to 0.5% in the narrower. In one more it ended in another electronic state, and was 55% higher. A barrier that rests on an extended curve is rough. Searching 61 defects again, with three times the random moves, found a lower state at 7 of their 183 stable charges (4%).", "definitions": "Q is the mass-weighted distance along the straight line from the higher charge's minimum (x = 0) to the lower's (x = 1). A charge's relaxation energy is its energy at the other's structure above its own minimum. Its phonon energy is from the cell's curvature along Q about that minimum, and its Huang–Rhys factor counts the phonons in its relaxation. A barrier on the curves is the least classical energy at which the two states meet, with the carrier at its band's edge. Tunnelling or a crossing off the line can make a real activation energy far lower, and a repulsive centre's field adds to it. Marcus's is (released − λ)²/4λ, for the mean relaxation energy λ, where the two are within twofold. A capture is inverted if it releases more than the final charge's relaxation energy. Light's energies are vertical ones, between the level and that band's edge. They're given where they lie in the gap and both charges keep the carrier on the defect, and don't show that it glows. A width is at half height, for a Gaussian. It takes one vibration along the line for all those in the cell, and so is narrower than they would give wherever soft and stiff ones both take part. A cross-section is for direct capture by many phonons alone, into one final structure, and is the coefficient over √(3kT/m), with the density-of-states mass. It leaves out capture through excited or hydrogen-like states, other vibrations, Auger capture and light, so a real one can be far larger. The carrier is taken to be in its band, though many oxides trap holes by themselves. A host's atom between the sites, with an empty site beside it, has sometimes just swung aside by about 1 Å, with its bonds whole. A small v is a vacancy.", "band_gap_eV": {"HSE06": 3.14, "DD-r²SCAN": 3.5, "HISS": 3.68, "r²SCAN": 2.61}, "level_above_valence_band_eV": {"HSE06": 0.72, "DD-r²SCAN": 0.79, "HISS": 0.87, "r²SCAN": 0.38}, "distance_between_the_minima_u½Å": {"HSE06": 1.65, "DD-r²SCAN": 1.64, "HISS": 1.64, "r²SCAN": 1.55}, "longest_move_of_an_atom_Å": {"HSE06": 0.25, "DD-r²SCAN": 0.25, "HISS": 0.26, "r²SCAN": 0.23}, "part_of_each_relaxation_energy_from_ions_beyond_the_cell_eV": 0.09, "states": [{"charge": 1, "net_spin_μB": 0, "structure_in_HSE06": "One Al lies 0.81 Å from a 4-fold site of Si, with 4 C at 1.92 to 2.24 Å and 4 Si at 2.50 to 2.56 Å. One Si lies on a 4-fold site of C, with 3 Si at 2.20 Å and 1 Al at 2.50 Å. Those two atoms are 2.50 Å apart.", "relaxation_energy_eV": {"HSE06": 0.46, "DD-r²SCAN": 0.45, "HISS": 0.53, "r²SCAN": 0.37}, "phonon_energy_meV": {"HSE06": 36, "DD-r²SCAN": 36, "HISS": 39, "r²SCAN": 34}, "Huang_Rhys_factor": {"HSE06": 11.0, "DD-r²SCAN": 11.0, "HISS": 12.0, "r²SCAN": 9.0}}, {"charge": 0, "net_spin_μB": 1, "structure_in_HSE06": "One Al lies 0.55 Å from a 4-fold site of Si, with 3 C at 1.93 Å and 1 Si at 2.36 Å. One Si lies on a 4-fold site of C, with 3 Si at 2.17 Å and 1 Al at 2.36 Å. Those two atoms are 2.36 Å apart.", "relaxation_energy_eV": {"HSE06": 0.5, "DD-r²SCAN": 0.49, "HISS": 0.56, "r²SCAN": 0.43}, "phonon_energy_meV": {"HSE06": 37, "DD-r²SCAN": 36, "HISS": 40, "r²SCAN": 35}, "Huang_Rhys_factor": {"HSE06": 12.0, "DD-r²SCAN": 12.0, "HISS": 13.0, "r²SCAN": 10.0}}], "electron_capture": {"reaction": "Al_Si–Si_C(+1) + e⁻ → Al_Si–Si_C(0)", "centre": "attractive", "energy_released_eV": {"HSE06": 2.42, "DD-r²SCAN": 2.72, "HISS": 2.81, "r²SCAN": 2.22}, "barrier_on_the_curves_eV": {"HSE06": "over 2.5", "DD-r²SCAN": "over 2.5", "HISS": "over 2.5", "r²SCAN": "over 2.5"}, "Marcus's_barrier_eV": {"HSE06": 1.96, "DD-r²SCAN": "over 2.5", "HISS": 2.37, "r²SCAN": 2.09}, "emitted_light_eV": {"HSE06": 1.92, "DD-r²SCAN": 2.22, "HISS": 2.25, "r²SCAN": 1.79}, "its_width_at_0_K_eV": {"HSE06": 0.37, "DD-r²SCAN": 0.37, "HISS": 0.39, "r²SCAN": 0.35}, "absorbed_light_that_frees_the_carrier_eV": {"HSE06": 2.87, "DD-r²SCAN": 3.16, "HISS": 3.34, "r²SCAN": 2.59}, "doubts_on_the_cross_section": "In HSE06 the capture releases over three times its relaxation energy, where one vibration gives far too little, and other routes usually take over. An attractive centre often captures much faster through its hydrogen-like states.", "direct_multiphonon_cross_section_at_300_K_cm²": {"HSE06": "under 1e-24", "DD-r²SCAN": "under 1e-24", "HISS": "under 1e-24", "r²SCAN": "under 1e-24"}, "in_HSE06": {"coupling_eV_per_u½Å": 0.019, "coupling_taken_at": "Al_Si–Si_C(0)", "Sommerfeld_factor_at_300_K": 9.5}}, "hole_capture": {"reaction": "Al_Si–Si_C(0) + h⁺ → Al_Si–Si_C(+1)", "centre": "neutral", "energy_released_eV": {"HSE06": 0.72, "DD-r²SCAN": 0.79, "HISS": 0.87, "r²SCAN": 0.38}, "barrier_on_the_curves_eV": {"HSE06": 0.05, "DD-r²SCAN": 0.09, "HISS": 0.08, "r²SCAN": 0.0}, "Marcus's_barrier_eV": {"HSE06": 0.03, "DD-r²SCAN": 0.05, "HISS": 0.05, "r²SCAN": 0.0}, "emitted_light_eV": {"HSE06": 0.27, "DD-r²SCAN": 0.34, "HISS": 0.34}, "absorbed_light_that_frees_the_carrier_eV": {"HSE06": 1.22, "DD-r²SCAN": 1.28, "HISS": 1.43, "r²SCAN": 0.81}, "direct_multiphonon_cross_section_at_300_K_cm²": {"HSE06": 2.4e-17, "DD-r²SCAN": 1.2e-17, "HISS": 1.4e-17, "r²SCAN": 7e-17}, "its_range_among_the_hybrids_in_decades": 0.3, "in_HSE06": {"coupling_eV_per_u½Å": 0.0024, "coupling_taken_at": "Al_Si–Si_C(+1)", "Sommerfeld_factor_at_300_K": 1.0, "coefficient_at_300_K_cm³_per_s": 2.2e-10, "cross_section_cm²": {"150 K": 2.8e-17, "450 K": 2.4e-17}, "its_activation_energy_near_300_K_eV": 0.0}}, "agreement_between_methods": {"the_level_lies": {"in the gap's lower half": "HSE06, DD-r²SCAN, HISS and r²SCAN"}, "the_lower_barrier_on_the_curves_is": {"the hole's": "HSE06, DD-r²SCAN, HISS and r²SCAN"}, "the_electron's_capture_is": {"inverted": "HSE06, DD-r²SCAN, HISS and r²SCAN"}, "the_hole's_capture_is": {"inverted": "HSE06, DD-r²SCAN, HISS and r²SCAN"}, "range_of_λ_among_the_hybrids_as_percent_of_its_mean": 15}, "atoms_in_HSE06": {"orbital_that_takes_the_carrier": "By Löwdin's projections at x = 0.5 and one k-point, which can make like atoms differ, it has 42% on Si1 (mostly p), 7% on C1 (mostly p), 7% on C2 (mostly p), 7% on C3 (mostly p) and 7% on Al1 (mostly p), and 4% on the half of the atoms that is furthest from the defect.", "bonds_and_near_distances_that_change_most_Å_from_+1_to_0": ["C4–Al1 2.236 → 2.544", "Si5–Al1 2.558 → 2.717", "Si7–Al1 2.558 → 2.717", "Si6–Al1 2.558 → 2.717", "Al1–Si1 2.496 → 2.356", "Si6–C2 1.919 → 1.869"], "columns": "atom | place at x = 0, in Å from the defect's middle | move to x = 1, in Å | moments at x = 0 and 1, in μB", "nearest_atoms": ["Al1 | 0.01 0.00 -1.25 | 0.00 0.00 0.25 | 0.00 0.13", "Si1 | -0.01 0.00 1.25 | 0.00 0.00 0.11 | 0.00 0.35", "C1 | -1.65 0.95 -1.07 | -0.02 0.01 -0.06 | 0.00 0.05", "C2 | 0.00 -1.91 -1.06 | 0.00 -0.02 -0.06 | 0.00 0.05", "C3 | 1.66 0.96 -1.07 | 0.01 0.01 -0.05 | 0.00 0.05", "Si2 | 0.00 2.03 2.09 | 0.00 0.00 0.04 | 0.00 0.03", "Si3 | 1.76 -1.01 2.09 | 0.00 0.00 0.04 | 0.00 0.03", "Si4 | -1.77 -1.02 2.09 | 0.01 0.00 0.03 | 0.00 0.03", "C4 | 0.00 0.00 -3.48 | 0.00 0.00 -0.06 | 0.00 0.00", "Si5 | 1.63 0.94 -2.99 | -0.03 -0.02 0.00 | 0.00 0.02", "Si6 | 0.00 -1.88 -2.98 | 0.00 0.03 -0.01 | 0.00 0.02", "Si7 | -1.63 0.94 -2.98 | 0.03 -0.02 -0.01 | 0.00 0.02"]}, "curves_in_HSE06": {"columns": "x | Q in u½Å | the cell's energy in eV above its own minimum, of Al_Si–Si_C(+1) | of Al_Si–Si_C(0). Brackets mark a point that the curve leaves out, as one charge's electrons are changing their state there or before it, and a dash one that wasn't obtained.", "points": ["-1.87 | -3.09 | 2.674 | 4.445", "-1.49 | -2.46 | 1.462 | 3.004", "-1.07 | -1.77 | 0.657 | 1.913", "-0.59 | -0.98 | 0.174 | 1.067", "0.00 | 0.00 | 0.000 | 0.412", "0.25 | 0.41 | 0.025 | 0.234", "0.50 | 0.83 | 0.097 | 0.106", "0.75 | 1.24 | 0.212 | 0.027", "1.00 | 1.65 | 0.368 | 0.000", "1.57 | 2.60 | 0.883 | 0.155", "2.11 | 3.49 | 1.591 | 0.624", "2.63 | 4.35 | (2.451) | 1.418", "3.16 | 5.22 | – | 2.609"]}, "host_crystal": {"primitive_cell_Å": ["3.0779 0.0000 0.0000", "-1.5390 2.6655 0.0000", "0.0000 0.0000 10.0772"], "supercell_matrix": [[0, 4, 0], [2, -1, -1], [-5, -2, 0]], "nearest_image_Å": 12.3, "means_over_directions_in_r²SCAN": {"optical_permittivity": 6.64, "static_permittivity": 10.0, "mean_longitudinal_optical_phonon_meV": 121}, "masses_of_one_band_and_valley_in_HSE06": {"electron": {"density_of_states": 0.35, "harmonic_mean": 0.34}, "hole": {"density_of_states": 1.6, "harmonic_mean": 0.68}}}, "run_times": ["HSE06 relaxation and search for lower electronic states in our DFT code, 3 runs (160 atoms): 21 to 30 s each on one H100.", "HSE06 in our DFT code: both charges' relaxations, the points of both curves, and the searches for lower electronic states (160 atoms): 199 s on one H100.", "HSE06 relaxation of the perfect supercell, and band edges in the primitive cell, in our DFT code (160 atoms): 12 s on one H200.", "HSE06 electron–phonon couplings with the band edges in our DFT code (160 atoms): 132 s on one H100.", "DD-r²SCAN in our DFT code: both charges' relaxations, the points of both curves, and the searches for lower electronic states (160 atoms): 229 s on one H100.", "DD-r²SCAN relaxation of the perfect supercell, and band edges in the primitive cell, in our DFT code (160 atoms): 15 s on one H100.", "HISS in our DFT code: both charges' relaxations, the points of both curves, and the searches for lower electronic states (160 atoms): 263 s on one H100.", "HISS relaxation of the perfect supercell, and band edges in the primitive cell, in our DFT code (160 atoms): 33 s on one H200.", "r²SCAN in our DFT code: both charges' relaxations, the points of both curves, and the searches for lower electronic states (160 atoms): 1,099 s on 32 vCPUs (AMD EPYC 9755).", "r²SCAN relaxation of the perfect supercell, and band edges in the primitive cell, in our DFT code (160 atoms): 17 s on 32 vCPUs (AMD EPYC)."]}